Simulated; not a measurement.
{"step": "CHCHCCHCHCHCCO* → CHCHCCHCHCHC* + CO*", "face": "Rh(100)", "about": "Part of a network of reactions for the thermal atomic layer deposition of Rh on itself. The slab was cut from the crystal at rev-vdW-DF2's lattice (a = 3.811 Å), and is 7.6 Å thick, with its lowest 60% of atoms held. In rev-vdW-DF2 its surface energy is 14% above that of the lowest face that was tried, (111). In rev-vdW-DF2's tests of this slab with Cl, CO and an adatom, a finer k-mesh than the energies' moved an energy of adsorption by up to 0.01 eV (0.6%), a wider cell (where the site was the same) by 0.007 eV (0.4%), and more held layers by 0.02 eV (1.1%), where the percentages are of those energies' mean size.", "method": "Plane-wave PAW DFT in our DFT code. rev-vdW-DF2 made the structures and vibrations, from starts that learned potentials proposed, and r²SCAN+rVV10, optB88-vdW and RPBE are single points on those structures. optB88-vdW is close kin to rev-vdW-DF2, so their agreement shows little, and RPBE has no dispersion, so it binds large fragments too weakly. A star marks what is adsorbed. Each fragment is alone in its cell on a clean face, where a film that grows is crowded and rough. Energies are electronic, with no zero-point energy unless they say so. The slab is Rh80, with its lowest 48 atoms held, in a cell of 1.16 nm² by 25 Å, with a dipole correction. Its k-mesh is 2×2 shifted for structures and 3×3 for energies, which are extrapolated from a Gaussian smearing of 0.2 eV. Each energy had a search for lower electronic states. rev-vdW-DF2's also tested for a magnet, and the other methods have spin only where it found one. Wavenumbers are with the slab held still, so by the reduced mass the stretch of a bond to one of its atoms is too low, by up to about half where that atom is much the lighter. Reactants and products are each at their lowest found, and apart, from runs that aren't among those timed here. Atoms count as bonded within 1.22 times the sum of their covalent radii plus 0.1 Å, and hollows of different stacking aren't told apart.", "search": "The learned potential PET-MAD began 18 scans and 40 guesses with the bonds half made, and refined the lowest, which it also tried at 24 other places. Another learned potential climbed from 32 copies of the lowest tops. DFT tried 4 of the lowest paths, and a lower one may exist. Moves between sites and conformers are taken to be faster than the step. One calculator jumped between all these structures, which is the likely cause of any warning on its trajectory's energy.", "known_errors": ["Against 15 barriers of small molecules on Ru, Rh, Ir and NiAl, derived from measurements (three are those of functionals that match molecular beams, one of them RPBE), the mean absolute error was 0.41 eV (46% of the mean size) in rev-vdW-DF2, 0.50 (55%) in r²SCAN+rVV10, 0.35 (39%) in optB88-vdW and 0.16 (18%) in RPBE. On average rev-vdW-DF2 put the 7 from the gas 0.56 eV (77%) too low, the 5 splittings on the surface 0.29 eV (31%) too low and the 3 recombinations 0.28 eV (22%) too high. In rev-vdW-DF2, 29 differences between them of over 0.2 eV (0.87 on average) were 58% off, and 86% had the right sign. So rev-vdW-DF2 missed our pass mark (0.2 eV and 25%, with differences under 50% off and 85% right in sign). RPBE met it. Trends between faces are barely tested. No measured case had a halogen, a precursor or a large ligand, or was on Mo or a silicide.", "A random 162 steps were searched again on PET-MAD alone, about three times as hard and from another seed. In rev-vdW-DF2 its top was over 0.1 eV lower (about 14% of a typical barrier) in 24, and that much higher in 11. Only 10 of the lower ones were converged saddles that lead to the products, and those were at most 0.5 eV lower.", "As a test of the program alone, VASP made r²SCAN+rVV10 single points on the same structures for 1099 steps of smaller fragments without spin. Its barriers differed from our DFT code's by a mean 0.004 eV (0.6% of their mean size), and by at most 0.03."], "outcome": "The top is a saddle that was converged on DFT's forces, with a negative curvature along its mode. DFT relaxations from its two sides gave the structures before and after it. Those could stop at 0.05 eV/Å, so either may be a shelf and no true minimum.", "top_above_the_reactants_eV": {"rev-vdW-DF2": 0.65, "r²SCAN+rVV10": 0.62, "optB88-vdW": 0.7, "RPBE": 0.65, "range": "0.08 eV, 12% of their mean size (0.08 eV without RPBE)"}, "reaction_energy_eV": {"rev-vdW-DF2": -0.64, "r²SCAN+rVV10": -0.75, "optB88-vdW": -0.62, "RPBE": -0.72, "range": "0.13 eV, 19% of their mean size (0.13 eV without RPBE)", "signs": "agree"}, "rates": {"about": "By transition-state theory, at kT/h over the highest in free energy of the top and the two sides, with no tunnelling, diffusion or count of equivalent paths. Where two fragments meet, a constant is per site, and is to be multiplied by both coverages. The adsorbate's atoms vibrate harmonically on a rigid slab, with imaginary modes and those under 50 cm⁻¹ raised to that, which understates the entropy of what is loosely bound.", "°C": [200, 300, 400], "forward": {"rev-vdW-DF2_zero_point_change_to_the_top_eV": -0.06, "rev-vdW-DF2_prefactor_over_the_top_at_300_°C_per_s": "1.2e+13", "log10_rate_constant_per_s": {"rev-vdW-DF2": [6.7, 7.9, 8.7], "r²SCAN+rVV10": [7.1, 8.2, 9.0], "optB88-vdW": [6.2, 7.5, 8.4], "RPBE": [6.7, 7.9, 8.7], "range": [0.9, 0.7, 0.6], "range_without_RPBE": [0.9, 0.7, 0.6]}}, "backward": {"rev-vdW-DF2_zero_point_change_to_the_top_eV": 0.0, "rev-vdW-DF2_prefactor_over_the_top_at_300_°C_per_s": "2.6e+12", "log10_rate_constant_per_s": {"rev-vdW-DF2": [-1.4, 1.0, 2.7], "r²SCAN+rVV10": [-2.2, 0.4, 2.2], "optB88-vdW": [-1.6, 0.9, 2.6], "RPBE": [-2.2, 0.3, 2.1], "range": [0.8, 0.7, 0.6], "range_without_RPBE": [0.8, 0.6, 0.5]}}}, "in_rev-vdW-DF2": {"apart": {"CHCHCCHCHCHCCO*": "C to 2 Rh (×4); C to 1 Rh (×4)", "CHCHCCHCHCHC*": "C to 4 Rh; C to 1 Rh (×4); C to 2 Rh (×2)", "CO*": "C to 2 Rh"}, "along_the_path": {"before": {"eV_against_the_top_on_the_structures_mesh": -0.62, "parting_C12–C13_Å": 1.47, "bonded": "C to 2 Rh (×4); C to 1 Rh (×4)"}, "top": {"eV_against_the_top_on_the_structures_mesh": 0.0, "parting_C12–C13_Å": 1.79, "bonded": "C to 2 Rh (×4); C to 1 Rh (×3); C to 4 Rh"}, "after": {"eV_against_the_top_on_the_structures_mesh": -1.36, "parting_C12–C13_Å": 4.11, "bonded": "C to 2 Rh (×3); C to 1 Rh (×4); C to 4 Rh"}}, "at_the_top": {"bonds_to_the_slab_Å": {"C1–Rh(s)": [2.02, 2.08], "C3–Rh(s)": [2.48], "C5–Rh(s)": [2.02, 2.04], "C6–Rh(s)": [2.51, 2.54], "C8–Rh(s)": [2.38], "C10–Rh(s)": [2.12], "C12–Rh(s)": [2.04, 2.11, 2.33, 2.48], "C13–Rh(s)": [2.03, 2.03]}, "own_bonds_Å": {"C1–C3": 1.43, "C3–C5": 1.44, "C5–C6": 1.45, "C6–C8": 1.44, "C8–C10": 1.44, "C10–C12": 1.44, "C12–C13": 1.79, "C13–O14": 1.2}, "bader_charge_e": -0.94, "bader_charges_e": {"C1": -0.22, "C3": -0.06, "C5": -0.19, "C6": -0.08, "C8": -0.07, "C10": -0.05, "C12": -0.3, "C13": 0.79, "O14": -1.06}, "work_function_eV": {"clean": 5.37, "with_it": 4.88}, "d_band_centre_of_the_bonded_atoms_when_clean_eV": -1.69, "largest_move_of_a_slab_atom_Å": 0.18, "wavenumbers_cm-1": "355i 97 145 168 192 223 234 286 326 351 359 361 403 440 484 495 553 562 582 709 744 769 821 856 891 943 988 1067 1141 1156 1173 1181 1307 1341 1381 1383 1680 2970 2987 3014 3043 3073", "structure_Å": "C1 0.00 0.00 1.60; H2 0.82 -0.04 2.33; C3 -1.25 -0.57 2.00; H4 -1.26 -1.28 2.84; C5 -2.52 -0.05 1.54; C6 -3.79 -0.55 2.02; H7 -3.80 -1.45 2.65; C8 -4.91 0.33 2.18; H9 -5.77 -0.07 2.73; C10 -4.85 1.77 2.11; H11 -5.55 2.35 2.71; C12 -3.93 2.44 1.23; C13 -3.80 4.19 1.61; O14 -3.82 4.59 2.74; Rh(s) 0.23 -1.38 0.07; Rh(s) 0.17 1.34 0.09; Rh(s) -2.48 -1.43 0.02; Rh(s) -2.51 1.43 0.16; Rh(s) -5.19 -1.34 0.08; Rh(s) -5.32 1.36 0.08; Rh(s) -5.16 4.07 0.11; Rh(s) -2.45 4.08 0.10"}}, "run_times": ["a search for a fragment's poses with the learned potential PET-MAD (94 atoms): 1,251 s on 16 vCPUs (Intel Xeon).", "a search for a step's saddles with the learned potential PET-MAD (94 atoms): 2,212 s on 16 vCPUs (AMD EPYC).", "rev-vdW-DF2 search for a saddle and its ends in our DFT code, with the learned potential PET-MAD choosing the steps, 2 runs (94 atoms): 1,330 to 1,804 s each on 16 vCPUs (AMD EPYC, Intel Xeon).", "rev-vdW-DF2 relaxation of a slab in our DFT code (80 atoms): 67 s on 16 vCPUs (Intel Xeon).", "rev-vdW-DF2 single point on a slab in our DFT code, with a search for lower electronic states, 3 runs (80 to 94 atoms): 36 to 1,436 s each on 16 vCPUs (AMD EPYC, Intel Xeon).", "r²SCAN+rVV10 single point on a slab in our DFT code, with a search for lower electronic states, 2 runs (80 to 94 atoms): 157 to 214 s each on 16 vCPUs (AMD EPYC).", "optB88-vdW single point on a slab in our DFT code, with a search for lower electronic states, 2 runs (80 to 94 atoms): 71 to 129 s each on 16 vCPUs (AMD EPYC, Intel Xeon).", "RPBE single point on a slab in our DFT code, with a search for lower electronic states, 2 runs (80 to 94 atoms): 111 to 153 s each on 16 vCPUs (Intel Xeon).", "searches for saddles and their ends with a learned potential, and not DFT (94 atoms): 13 s on one shared H100.", "rev-vdW-DF2 force constants of an adsorbate by finite differences in our DFT code, 3 runs (94 atoms): 694 to 1,223 s each on 16 vCPUs (AMD EPYC, Intel Xeon)."]}